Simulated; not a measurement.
{"formula": "Ba3Al2Bi4", "space_group": "C2/c", "property": "refractive index and optical absorption", "method": {"name": "r²SCAN with spin–orbit coupling, by independent particles, with the shift that would give HSE06's gap without the coupling, and without excitons, local fields or phonons", "program": "dft", "known_error": "In our tests it missed 15 measured gaps of compounds of Tl, Pb or Bi by 0.4 eV on average, mostly too low, and eight refractive indices were 4% too high."}, "notes": ["Each transition is smeared by 0.1 eV, which limits how well an onset is placed.", "The remaining notes are on the crystal's structure and ground state.", "The ground state's two gaps alone don't show whether spin–orbit coupling has inverted the bands.", "Without spin–orbit coupling, the gap in r²SCAN+rVV10 of a compound of Pb, Bi or Po can be far wider than the real one, as it is in PbTe and Bi₂Te₃.", "With spin–orbit coupling a gap in r²SCAN+rVV10 is usually too narrow, unless the bands are inverted, so it needn't be nearer the real one than the gap without."], "structure": {"cell": {"a": 14.538, "b": 11.579, "c": 8.141, "beta": 97}, "sites": [["Ba", "4e", 0, 0.0994, 0.25], ["Ba", "8f", 0.1409, 0.3806, 0.6154], ["Al", "8f", 0.2034, 0.1244, 0.94], ["Bi", "8f", 0.1073, 0.3168, 0.0324], ["Bi", "8f", 0.165, 0.0784, 0.6015]], "relaxed_in": "r²SCAN+rVV10", "starting_structure": "a calculated one from the Alexandria database"}, "values": {"refractive_index_at_long_wavelengths": 3.86, "electronic_permittivity": 14.9, "refractive_index_at_589_nm": 3.76, "refractive_index_at_589_nm_by_polarisation": {"along c": 3.72, "perpendicular to the bc plane": 3.67, "along b": 3.91}, "birefringence_at_long_wavelengths": 0.319, "birefringence_at_589_nm": 0.246, "abbe_number": null, "onset_of_direct_absorption_at_1_per_μm_eV": 0.4, "onset_above_band_gap_eV": 0.05, "onset_of_direct_absorption_at_10_per_μm_eV": 1.19, "direct_absorption_at_589_nm_per_μm": 34, "efficiency_of_an_ideal_solar_cell_0.5_μm_thick_by_direct_absorption_percent": 6.9}, "ground_state": {"method": "r²SCAN+rVV10", "program": "dft", "energy_above_hull_meV_per_atom": 30, "magnetic_order": "none"}, "notes_on_the_results": {"notes": ["Every transition is moved up by 0.06 eV, which without the coupling would make the least direct gap 0.80 eV, as in HSE06. The coupling narrows r²SCAN's least direct gap by 0.40 eV, to 0.34 eV, which the shift makes 0.40 eV. It narrows r²SCAN's band gap by 0.42 eV, and the same change turns the 0.78 eV in HSE06 into 0.36 eV.", "Some polarisation reaches 1 per μm at 0.40 eV, and at 0.68 eV all of them do, a spread of 0.28 eV. The first polarisation lies at 27° from c and the last nearly perpendicular to the bc plane, 57° apart. In between, the strongest absorption falls back to 0.76 per μm, at 0.55 eV.", "Up to 7 eV, the mean ε₂, smoothed by 0.1 eV, has a peak of 14 at 3.2 eV.", "Light of 589 nm lies above the direct gap, so the index there is the real part of a complex one, which we haven't tested and which can change fast with the wavelength. The mean index doesn't rise from 656 nm to 486, where it is 3.79 and 3.36, so it has no Abbe number.", "Sunlight (AM1.5G) offers 67.6 mA/cm² above the band gap of 0.36 eV, of which a film 500 nm thick on a mirror, with no reflection at its front, absorbs 62.5. With only the radiative loss of a perfect absorber with that gap, a film's efficiency would be 6.9%.", "Without the coupling, by the same functional and shift, absorption would reach 1 per μm at 1.13 eV, which is 0.35 eV above its band gap of 0.78 eV; the spread between polarisations would be 0.16 eV; at 589 nm the absorption would be 30 per μm and the index 4.04; a film's efficiency would be 21.0%."]}, "run_times": {"this_property": ["r²SCAN single point (18 atoms, 18 k-points): 28 s on 4 vCPUs (Intel Xeon).", "r²SCAN single point (18 atoms, 60 k-points): 7 s on 16 vCPUs (AMD EPYC).", "r²SCAN single point with band energies, 2 runs (18 atoms, 36 k-points): 18 s (bands at 15 k-points) and 35 s (bands at 76 k-points) on 16 vCPUs (Intel Xeon).", "HSE06 single point with band energies (18 atoms, 3×3×3 k-mesh, bands at 7 k-points): 65 s on 32 vCPUs (Intel Xeon).", "r²SCAN+SOC single point with band energies (18 atoms, 24 k-points, with a search for the band edges over many further k-points): 50 s on 16 vCPUs (Intel Xeon).", "r²SCAN+SOC ground state and band symmetries (18 atoms, 4×4×4 k-mesh): 3.0 min on 16 vCPUs (AMD EPYC).", "r²SCAN+SOC single point with independent-particle optics (18 atoms, 32 k-points, 256-point k-mesh for the optics, 480 bands): 5.5 min on 16 vCPUs (AMD EPYC).", "r²SCAN single point with independent-particle optics, 2 runs (18 atoms, 240 bands): 39 s (50 k-points, k·p interpolation between the k-points) and 40 s (32 k-points, 256-point k-mesh for the optics) on 16 vCPUs (AMD EPYC).", "Together these used 3.7 vCPU-hours."]}}